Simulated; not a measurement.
{"material": "amorphous SiO₂/largely crystalline HfO₂ with an oxide layer of Sr", "family": "dipole layers between amorphous silica and largely crystalline hafnia", "design": {"dopant": "Sr", "codopant": null, "share": 50}, "added_cations_1e14_per_cm2": {"Sr": 7.26}, "method": "Learned potentials made this structure. NEP89 quenched the two films, and PET-MAD relaxed them, and then, with every mass set to 25 u, melted the middle of the stack at 5000 K, held it at 3200 K for 4.5 ps, cooled it to 1400 K in 9 ps and then to 100 K, and relaxed it. r²SCAN at 500 eV (PAW, Γ point, dipole correction) then relaxed it for up to 12 steps, towards 0.12 eV/Å. Atoms tagged 0 stayed where the potentials put them, and those tagged 2 moved as one body. The undoped stacks' and crystalline oxides' values were calculated beforehand in the DFT code, with the same PAW files. A threshold shift is the vacuum step of a blank, which is the same stack with a layer of HfO₂, less this stack's.", "check_against_measurements": "This method missed its check: for six elements, differences between mean shifts were 0.32 V off, where 0.25 was allowed and predicting no change gives 0.44. That supports a large change's direction, and not its size. The other quantities are unchecked. Measured with Sr alone, in other stacks: the most negative of five caps of unknown dose (Kirsch et al., Applied Physics Letters, 2008), whose shifts were 0.25 to 0.6 V in size (Sivasubramani et al., VLSI Symposium 2007).", "limits": "There is no silicon channel, gate metal or fixed charge, and the layer was put at the interface by hand. The potentials have no explicit long-range electrostatics. PET-MAD's energies favour large dipoles more than r²SCAN's do, so it probably exaggerates differences between layers. The slab's free faces can set its gap. The melt's height is fixed by an assumed volume for each oxide, which the added thickness mostly repeats.", "note": "This is one small glass. Its step scatters from glass to glass by 0.6 to 1.2 V, depending on the layer, so only the mean of many is a prediction. A state's shares are as the DFT code divides it among the atoms, and another division would give other shares.", "zero_of_the_shifts": "The blank only adds HfO₂ to HfO₂, which should shift nothing, yet its vacuum step lies 0.26 ± 0.05 V from that of the stack with no layer, for an unknown cause. So the zero of these shifts is unsure by about that much, and those from the blank were mostly more negative than the measured ones.", "threshold_shift_of_all_cells_V": {"mean": -1.185, "standard_error": 0.085, "cells": 127, "mean_from_the_stack_with_no_layer": -0.909}, "r2SCAN": {"vacuum_step_hafnia_less_silica_eV": -0.56, "slab_gap_eV": 3.945, "highest_filled_state_shares": {"O": 0.95, "Si": 0.02, "Hf": 0.01, "Sr": 0.02}, "lowest_empty_state_shares": {"O": 0.52, "Si": 0.01, "Hf": 0.45, "Sr": 0.02}, "threshold_shift_V": -0.99, "largest_force_left_eV_per_angstrom": 0.108, "dopants": {"Sr": {"effective_coordination_number": 5.66, "oxygen_bond_angstrom": 2.578, "share_of_its_oxygens_on_Si": 0.68, "share_of_its_oxygens_on_Hf": 0.43}}, "Si_O_Si_bridges": 41, "oxygens_on_one_Si": 14, "O_O_bonds": 0}, "structure_from_the_learned_potentials": {"cell_angstrom": [10.5, 10.5, 29.0], "elements": "O O Si O O O O O O O Si O O O Si Si O O Si Si O O Si Si O O Si O Si Si O Si Si Si Si Si O Si Si O Si O Si O O O O O Si O O O O O O Si O O O O O O O Si O O Si O O O O O Hf O O Hf O O O O O Hf Hf Hf O Hf O O O O Hf O O O Hf O O Hf Hf O O O O O O O Hf O O O Hf Hf Hf O O O O O O O O Hf O O O Hf Hf Hf O Hf O Hf O O Hf O O O O Hf Hf Hf O O Sr Sr Sr O O Sr O Sr Sr O O O Sr Sr O O", "tags": "0101110100101101000010010111110001110000000001010000111101111101111110002112122122111122222122111122112112122111211221212211211212222112112212211111111111111111", "positions_angstrom": [[8.918, 8.432, 8.27], [1.396, 1.734, 12.242], [9.775, 1.052, 7.037], [8.095, 10.215, 9.998], [5.728, 6.061, 12.355], [7.409, 2.416, 10.398], [4.837, 8.443, 7.868], [1.1, 6.678, 10.108], [6.283, 1.078, 8.484], [0.777, 1.049, 6.449], [3.239, 6.879, 15.803], [5.702, 6.305, 5.44], [0.226, 9.314, 9.898], [4.994, 6.614, 9.862], [7.134, 6.383, 6.312], [2.73, 1.291, 13.12], [3.78, 4.45, 5.185], [2.109, 9.531, 5.324], [1.842, 8.138, 6.166], [5.511, 2.351, 7.838], [7.047, 8.258, 14.639], [2.535, 3.349, 7.139], [4.111, 5.93, 5.836], [8.654, 3.477, 10.364], [6.579, 3.515, 7.616], [4.525, 8.281, 11.745], [0.997, 2.687, 11.026], [2.633, 4.625, 9.275], [8.404, 7.405, 14.923], [9.429, 9.867, 9.145], [4.159, 5.885, 7.46], [8.142, 3.76, 7.338], [2.794, 3.078, 8.708], [0.589, 8.056, 10.87], [2.019, 5.406, 10.521], [8.623, 4.75, 13.241], [8.94, 2.442, 6.737], [2.239, 0.499, 6.022], [9.228, 8.556, 6.68], [8.087, 7.658, 5.91], [5.133, 6.892, 8.303], [8.111, 5.044, 6.313], [3.501, 2.99, 5.874], [4.367, 2.756, 8.907], [4.866, 2.257, 6.364], [9.924, 2.564, 10.737], [2.849, 6.98, 5.517], [8.446, 4.554, 11.567], [3.508, 9.333, 8.198], [3.264, 0.193, 7.304], [6.653, 6.576, 7.854], [2.259, 8.384, 7.735], [6.019, 0.474, 11.26], [10.074, 4.525, 13.874], [3.737, 2.532, 13.305], [3.332, 9.329, 11.358], [0.204, 7.961, 6.222], [1.221, 4.272, 11.365], [3.132, 5.962, 11.584], [1.843, 7.01, 16.655], [8.23, 6.37, 16.21], [9.908, 7.734, 11.863], [8.663, 4.085, 8.849], [6.894, 0.871, 10.023], [3.423, 9.662, 9.764], [8.258, 6.343, 13.592], [4.593, 6.663, 11.445], [1.821, 2.225, 9.664], [7.46, 3.865, 13.95], [9.102, 10.183, 6.428], [2.8, 1.732, 5.092], [9.939, 0.973, 8.656], [10.265, 8.022, 23.482], [5.024, 10.482, 20.242], [6.978, 1.951, 18.861], [6.764, 2.774, 23.484], [1.512, 2.804, 19.929], [1.518, 4.067, 23.856], [3.265, 1.299, 22.094], [1.756, 8.015, 19.605], [10.263, 9.273, 21.898], [3.265, 2.773, 23.482], [5.0, 1.29, 18.353], [10.419, 9.061, 19.734], [0.985, 2.019, 16.722], [8.455, 5.954, 18.165], [8.515, 1.628, 23.908], [3.265, 6.55, 22.096], [6.766, 6.549, 22.096], [8.513, 9.317, 23.856], [8.515, 5.437, 22.383], [8.503, 9.921, 20.029], [10.266, 6.551, 22.092], [1.514, 1.626, 23.906], [1.44, 1.364, 18.483], [9.817, 8.129, 14.896], [7.055, 7.3, 18.888], [10.195, 3.832, 19.704], [3.265, 8.023, 23.483], [5.014, 1.627, 23.908], [1.478, 10.472, 20.281], [9.9, 7.338, 18.806], [10.264, 1.3, 22.096], [3.199, 10.473, 18.189], [3.45, 5.378, 15.227], [5.015, 6.877, 23.908], [5.076, 6.392, 18.523], [6.764, 9.272, 21.9], [10.264, 4.024, 21.902], [6.568, 10.078, 18.054], [6.58, 9.063, 19.738], [8.461, 0.752, 18.159], [6.766, 8.022, 23.483], [1.412, 5.256, 20.259], [0.044, 4.959, 17.98], [5.011, 4.068, 23.857], [8.511, 4.069, 23.858], [9.875, 1.918, 19.127], [6.765, 1.3, 22.096], [8.476, 3.895, 18.31], [8.517, 6.876, 23.908], [5.015, 0.186, 22.383], [10.489, 10.143, 18.088], [4.972, 2.795, 19.878], [3.264, 4.023, 21.898], [3.254, 3.876, 19.754], [6.747, 3.818, 19.652], [1.514, 0.187, 22.381], [6.357, 4.975, 17.981], [5.014, 5.437, 22.384], [5.014, 9.317, 23.856], [8.513, 0.188, 22.383], [6.764, 4.022, 21.9], [3.244, 5.425, 18.393], [3.24, 9.358, 19.82], [1.513, 9.317, 23.854], [3.242, 2.522, 18.189], [8.498, 5.125, 20.295], [3.265, 9.271, 21.899], [10.265, 2.773, 23.484], [1.361, 6.373, 18.478], [1.514, 5.437, 22.384], [1.514, 6.877, 23.908], [8.771, 1.031, 16.313], [7.438, 8.15, 12.026], [5.899, 5.735, 14.77], [0.342, 10.254, 15.598], [5.044, 1.405, 16.433], [1.915, 8.584, 11.692], [0.975, 6.688, 13.734], [5.079, 5.256, 20.273], [5.893, 2.655, 12.451], [9.496, 3.319, 16.01], [4.731, 8.023, 19.652], [2.302, 0.714, 14.541], [3.166, 8.006, 14.663], [4.946, 9.618, 15.527], [3.124, 2.865, 15.746], [3.483, 0.137, 12.239], [4.605, 7.245, 16.71]]}, "structure_after_r2SCAN": {"cell_angstrom": [10.5, 10.5, 29.0], "elements": "O O Si O O O O O O O Si O O O Si Si O O Si Si O O Si Si O O Si O Si Si O Si Si Si Si Si O Si Si O Si O Si O O O O O Si O O O O O O Si O O O O O O O Si O O Si O O O O O Hf O O Hf O O O O O Hf Hf Hf O Hf O O O O Hf O O O Hf O O Hf Hf O O O O O O O Hf O O O Hf Hf Hf O O O O O O O O Hf O O O Hf Hf Hf O Hf O Hf O O Hf O O O O Hf Hf Hf O O Sr Sr Sr O O Sr O Sr Sr O O O Sr Sr O O", "tags": "0101110100101101000010010111110001110000000001010000111101111101111110002112122122111122222122111122112112122111211221212211211212222112112212211111111111111111", "positions_angstrom": [[8.918, 8.432, 8.27], [1.268, 1.539, 12.097], [9.775, 1.052, 7.037], [8.106, 10.254, 9.98], [5.391, 5.62, 12.326], [7.325, 2.438, 10.396], [4.837, 8.443, 7.868], [0.849, 6.579, 10.084], [6.283, 1.078, 8.484], [0.777, 1.049, 6.449], [2.855, 6.953, 15.603], [5.702, 6.305, 5.44], [0.278, 9.314, 9.774], [5.0, 6.564, 9.854], [7.134, 6.383, 6.312], [2.589, 1.181, 13.032], [3.78, 4.45, 5.185], [2.109, 9.531, 5.324], [1.842, 8.138, 6.166], [5.511, 2.351, 7.838], [6.58, 8.373, 14.437], [2.535, 3.349, 7.139], [4.111, 5.93, 5.836], [8.582, 3.49, 10.36], [6.579, 3.515, 7.616], [4.493, 8.137, 11.758], [0.918, 2.599, 10.951], [2.555, 4.614, 9.251], [7.954, 7.578, 14.746], [9.434, 9.875, 9.126], [4.159, 5.885, 7.46], [8.142, 3.76, 7.338], [2.794, 3.078, 8.708], [0.486, 8.042, 10.779], [1.851, 5.359, 10.482], [8.383, 4.932, 13.151], [8.94, 2.442, 6.737], [2.239, 0.499, 6.022], [9.228, 8.556, 6.68], [8.087, 7.658, 5.91], [5.133, 6.892, 8.303], [8.111, 5.044, 6.313], [3.501, 2.99, 5.874], [4.367, 2.756, 8.907], [4.866, 2.257, 6.364], [9.83, 2.54, 10.713], [2.849, 6.98, 5.517], [8.315, 4.602, 11.502], [3.508, 9.333, 8.198], [3.264, 0.193, 7.304], [6.653, 6.576, 7.854], [2.259, 8.384, 7.735], [6.027, 0.393, 11.257], [9.829, 4.765, 13.811], [3.541, 2.466, 13.139], [3.293, 9.194, 11.359], [0.204, 7.961, 6.222], [1.16, 4.163, 11.333], [2.952, 5.997, 11.466], [1.377, 7.042, 16.339], [7.79, 6.533, 16.012], [9.742, 7.94, 11.747], [8.663, 4.085, 8.849], [6.876, 0.883, 10.03], [3.446, 9.61, 9.779], [7.945, 6.526, 13.399], [4.478, 6.514, 11.408], [1.796, 2.19, 9.605], [7.263, 4.014, 13.889], [9.102, 10.183, 6.428], [2.8, 1.732, 5.092], [9.939, 0.973, 8.656], [9.706, 8.191, 23.258], [4.478, 10.679, 20.021], [6.467, 2.139, 18.673], [6.206, 2.944, 23.26], [0.972, 2.987, 19.712], [0.959, 4.237, 23.632], [2.706, 1.468, 21.87], [1.238, 8.222, 19.269], [9.704, 9.443, 21.674], [2.706, 2.942, 23.258], [4.478, 1.483, 18.153], [9.884, 9.244, 19.494], [0.517, 2.162, 16.454], [7.927, 6.149, 17.992], [7.956, 1.798, 23.684], [2.706, 6.719, 21.872], [6.207, 6.718, 21.872], [7.954, 9.487, 23.632], [7.956, 5.606, 22.159], [7.972, 10.114, 19.8], [9.707, 6.721, 21.868], [0.955, 1.796, 23.682], [0.919, 1.55, 18.255], [9.31, 8.404, 14.739], [6.53, 7.507, 18.689], [9.664, 4.019, 19.496], [2.706, 8.192, 23.259], [4.456, 1.796, 23.684], [0.933, 10.654, 20.047], [9.383, 7.517, 18.579], [9.705, 1.47, 21.871], [2.676, 10.661, 17.961], [3.2, 5.436, 15.166], [4.456, 7.046, 23.684], [4.554, 6.596, 18.359], [6.205, 9.442, 21.675], [9.705, 4.193, 21.678], [6.035, 10.267, 17.841], [6.044, 9.262, 19.526], [7.922, 0.929, 17.925], [6.207, 8.191, 23.259], [0.854, 5.45, 20.016], [-0.489, 5.132, 17.757], [4.452, 4.237, 23.632], [7.952, 4.238, 23.634], [9.364, 2.122, 18.829], [6.206, 1.469, 21.872], [7.938, 4.085, 18.134], [7.958, 7.046, 23.684], [4.456, 0.356, 22.159], [9.951, 10.318, 17.847], [4.438, 2.988, 19.65], [2.706, 4.192, 21.674], [2.712, 4.061, 19.533], [6.212, 4.004, 19.44], [0.955, 0.357, 22.157], [5.845, 5.198, 17.759], [4.456, 5.607, 22.16], [4.455, 9.486, 23.632], [7.954, 0.357, 22.159], [6.206, 4.191, 21.676], [2.722, 5.624, 18.205], [2.704, 9.549, 19.594], [0.954, 9.487, 23.63], [2.703, 2.715, 17.974], [7.954, 5.335, 20.082], [2.706, 9.441, 21.675], [9.706, 2.942, 23.26], [0.842, 6.545, 18.209], [0.955, 5.607, 22.16], [0.955, 7.046, 23.684], [8.249, 1.231, 16.086], [7.221, 8.62, 11.972], [5.599, 5.761, 14.788], [-0.155, 10.525, 15.371], [4.594, 1.638, 16.25], [1.851, 8.481, 11.579], [0.539, 6.964, 13.728], [4.542, 5.426, 20.06], [5.649, 3.015, 12.288], [9.039, 3.523, 15.88], [4.202, 8.216, 19.483], [2.104, 0.661, 14.458], [2.792, 8.001, 14.395], [4.401, 9.787, 15.307], [2.69, 3.004, 15.519], [3.43, -0.028, 12.298], [4.101, 7.478, 16.576]]}, "run_times": ["melt and quench of 2 cells with the learned potential PET-MAD, 64 runs (160 atoms): 2,060 to 5,392 s each on 4 vCPUs (AMD EPYC, Intel Xeon).", "r²SCAN relaxation, 127 runs (160 atoms): 83 to 706 s each on 16 vCPUs (AMD EPYC, Intel Xeon).", "HSE06 single point, 4 runs (160 atoms): 406 to 810 s each on 16 vCPUs (AMD EPYC, Intel Xeon)."]}